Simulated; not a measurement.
{"formula": "Li2TlI2Br", "space_group": "P-4m2", "property": "orbital make-up of the electronic states", "method": {"name": "r²SCAN+rVV10, with Löwdin's projections of the states", "program": "our DFT code", "known_error": "In our tests on 61 crystals, our DFT code and VASP agreed within 0.05 eV on a centre and 1 point on a share nine times in ten, but another choice of orbitals often changes a share by 10 to 60% of itself, and typically moves a centre by 0.1 eV, or by 0.3 for an early metal's d and 0.7 for a metal's p."}, "notes": ["Our DFT code projects the states on free atoms' orbitals, made orthogonal by Löwdin's method, and our own script averages over energy, so counts and shares are approximate.", "A shell's centre is the mean energy of the middle 80% of its filled states, over all its element's atoms, and its marks are the means around their 10% and 90% points. Its count includes its share of the bonds, so a formally empty shell has one too.", "Energies are from the valence-band top, and states are counted down to −17 eV. A shell may have gaps between its marks, so its centre is a mean and needn't be a level. Weight in a distant band can pull a mark far out, and the centre too.", "The shares of the highest filled and the lowest empty state are means over any states that are degenerate with them. Those within 0.3 eV can differ, since a flatter band nearby can outweigh that state.", "The rest of the states lies in shells that aren't named, such as most elements' outer s, or in no orbital, as between the atoms. Most metals' empty p shells aren't projected on, so their neighbours' counts and shares take in part of that weight.", "These states are calculated without spin–orbit coupling, which would split Br 4p, I 5p and Tl 6p.", "The remaining notes are on the crystal's structure and ground state.", "Without spin–orbit coupling, the gap in r²SCAN+rVV10 of a halide of Tl or Pb is typically about 10% too narrow.", "With spin–orbit coupling a gap in r²SCAN+rVV10 is usually too narrow, so it needn't be nearer the real one than the gap without."], "structure": {"cell": {"a": 4.246, "c": 10.324}, "sites": [["Li", "2g", 0, 0.5, 0.3674], ["Tl", "1a", 0, 0, 0], ["I", "2f", 0.5, 0.5, 0.1984], ["Br", "1d", 0, 0, 0.5]], "relaxed_in": "r²SCAN+rVV10", "starting_structure": "a calculated one, made by putting other elements into a structure from the Materials Project or the Crystallography Open Database and relaxing it with the learned potential PET-OMat"}, "values": {"filled_shells": {"Tl 6s": {"electrons_per_atom": 2.0, "centre_eV": -3.92, "lower_mark_eV": -4.8, "upper_mark_eV": -0.6}, "Tl 6p": {"electrons_per_atom": 0.9, "centre_eV": null, "lower_mark_eV": null, "upper_mark_eV": -1.0}, "I 5p": {"electrons_per_atom": 5.5, "centre_eV": -1.17, "lower_mark_eV": -2.6, "upper_mark_eV": -0.3}, "Br 4p": {"electrons_per_atom": 5.7, "centre_eV": -2.32, "lower_mark_eV": -2.9, "upper_mark_eV": -1.5}}, "shares_within_0.3_eV_of_the_valence_band_top_percent": {"I 5p": 90, "Tl 6s": 7, "Br 4p": 2, "Tl 6p": 1, "the rest": 1}, "shares_within_0.3_eV_of_the_conduction_band_bottom_percent": {"Tl 6p": 86, "I 5p": 3, "the rest": 10}, "shares_of_the_highest_filled_state_percent": {"I 5p": 100}, "shares_of_the_lowest_empty_state_percent": {"Tl 6p": 91, "the rest": 9}}, "ground_state": {"method": "r²SCAN+rVV10", "program": "our DFT code", "energy_above_hull_meV_per_atom": 24, "magnetic_order": "none"}, "notes_on_the_results": {"notes": ["Part of Tl 6p lies far down, among the s bands, which pull its lower mark down to −11.5 eV, and can pull its centre too, which comes out at −3.38 eV, so neither is given as a value."]}, "run_times": {"this_property": ["Our DFT code, r²SCAN+rVV10 single point with density of states (6 atoms, 108 k-points, 1,014-point k-mesh for the density of states): 7 s on 16 vCPUs (AMD EPYC)."]}}